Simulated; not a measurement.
{"formula": "LaSn3S6", "space_group": "P2_1/m", "property": "orbital make-up of the electronic states", "method": {"name": "r²SCAN+rVV10, with Löwdin's projections of the states", "program": "our DFT code", "known_error": "In our tests on 61 crystals, our DFT code and VASP agreed within 0.05 eV on a centre and 1 point on a share nine times in ten, but another choice of orbitals often changes a share by 10 to 60% of itself, and typically moves a centre by 0.1 eV, or by 0.3 for an early metal's d and 0.7 for a metal's p."}, "notes": ["Our DFT code projects the states on free atoms' orbitals, made orthogonal by Löwdin's method, and our own script averages over energy, so counts and shares are approximate.", "A shell's centre is the mean energy of the middle 80% of its filled states, over all its element's atoms, and its marks are the means around their 10% and 90% points. Its count includes its share of the bonds, so a formally empty shell has one too.", "Energies are from the Fermi level, and states are counted down to −12 eV, or −17 for La 5d, Sn 5s, Sn 5p and S 3p. A shell may have gaps between its marks, so its centre is a mean and needn't be a level. Weight in a distant band can pull a mark far out, and the centre too.", "Densities of states are of both spins, and are converged to about 5%, except beside narrow peaks and in dips. Those at the Fermi level are averaged over about 0.1 eV, so beside a steep edge they take in its tail.", "The rest of the states lies in shells that aren't named, such as most elements' outer s, or in no orbital, as between the atoms. Most metals' empty p shells aren't projected on, so their neighbours' counts and shares take in part of that weight.", "The d shell of La is wide enough to take in part of the neighbours' states, so its weight in the filled states and at the Fermi level can be too high.", "The f shell of La is empty in the free atom, so its count is mixed in from other states, and its weight in the filled states and at the Fermi level depends much on the projection.", "These states are calculated without spin–orbit coupling, which would split Sn 5p."], "values": {"filled_shells": {"La 5d": {"electrons_per_atom": 1.8, "centre_eV": null, "lower_mark_eV": null, "upper_mark_eV": -1.9}, "La 4f": {"electrons_per_atom": 0.2, "centre_eV": -2.5, "lower_mark_eV": -4.6, "upper_mark_eV": -0.7}, "Sn 5s": {"electrons_per_atom": 1.5, "centre_eV": -7.07, "lower_mark_eV": -12.6, "upper_mark_eV": -0.9}, "Sn 5p": {"electrons_per_atom": 1.8, "centre_eV": null, "lower_mark_eV": null, "upper_mark_eV": -2.4}, "S 3p": {"electrons_per_atom": 4.6, "centre_eV": -3.39, "lower_mark_eV": -6.3, "upper_mark_eV": -1.8}}, "states_at_the_fermi_level_per_eV_per_atom": 0.4, "mean_states_per_eV_per_atom_in_ranges_from_the_fermi_level": {"−1.5 to 0 eV": 0.2, "−0.3 to 0 eV": 0.31, "0 to 0.3 eV": 0.34, "0 to 1.5 eV": 0.2}, "shares_at_the_fermi_level_percent": {"S 3p": 48, "Sn 5s": 31, "Sn 5p": 7, "La 5d": 5, "La 4f": 2, "the rest": 7}, "states_at_the_fermi_level_per_eV_per_atom_of_its_element": {"La 5d": 0.19, "La 4f": 0.089, "Sn 5s": 0.41, "Sn 5p": 0.095, "S 3p": 0.32}}, "structure": {"cell": {"a": 11.379, "b": 3.951, "c": 11.725, "beta": 114.98}, "sites": [["La", "2e", 0.1522, 0.25, 0.4169], ["Sn", "2e", 0.216, 0.25, 0.7701], ["Sn", "2e", 0.4737, 0.25, 0.3412], ["Sn", "2e", 0.8711, 0.25, 0.9883], ["S", "2e", 0.2397, 0.25, 0.1673], ["S", "2e", 0.4075, 0.25, 0.7073], ["S", "2e", 0.6491, 0.25, 0.5713], ["S", "2e", 0.6905, 0.25, 0.0732], ["S", "2e", 0.8801, 0.25, 0.4068], ["S", "2e", 0.9982, 0.25, 0.7707]], "relaxed_in": "r²SCAN+rVV10", "starting_structure": "a calculated one from the Alexandria database"}, "ground_state": {"method": "r²SCAN+rVV10", "program": "our DFT code", "energy_above_hull_meV_per_atom": 89, "magnetic_order": "none"}, "notes_on_the_results": {"notes": ["Part of La 5d lies far down, among the s bands, which pull its lower mark down to −12.9 eV, and can pull its centre too, which comes out at −4.53 eV, so neither is given as a value.", "Part of Sn 5p lies far down, among the s bands, which pull its lower mark down to −13.7 eV, and can pull its centre too, which comes out at −6.11 eV, so neither is given as a value.", "Within 1.5 eV of the Fermi level the density of states, per eV and atom and averaged over about 0.1 eV, is highest (0.50) at −1.40 eV. It stays above half of that from −1.63 to −1.27 eV, which reaches beyond those 1.5 eV. Unaveraged, it is under 0.002, as in a gap or a very light band, from about +1.18 to +1.48 eV."]}, "run_times": {"this_property": ["Our DFT code, r²SCAN+rVV10 single point with density of states (20 atoms, 144 k-points, 833-point k-mesh for the density of states): 89 s on 16 vCPUs (AMD EPYC)."]}}